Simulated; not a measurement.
{"formula": "Y4Ni3Rh", "space_group": "Pmm2", "property": "relaxed structure and formation energy", "method": {"name": "r²SCAN", "program": "dft", "known_error": "On alloys and other crystals with few anions or none in our tests, it missed measured formation enthalpies by 0.05 eV per atom and volumes by 1.5% on average. Its competing phases and elements may have used any of our builds. Put on one zero, their energies agreed within 0.13 meV per atom in nine of ten, but about one magnetic run in fifty ended in another state."}, "notes": ["A learned potential took the relaxation's first steps, and DFT finished it. No distortion of lower symmetry was looked for, except any that an order of spins or orbitals brings, so the crystal may be unstable against one.", "The hull is built from a list of measured and predicted phases of these elements, in the same method. Most of those were relaxed by a learned potential and then loosely by DFT, which in a few left the potential's cell as it was.", "In our tests the cohesive energies of 22 transition metals missed by 0.4 eV per atom on average, and a compound carries its elements' errors in proportion.", "The states at the Fermi level are averaged over about 0.1 eV.", "A label such as Y1 counts that element's sites, in the structure's order.", "The formation energy is relative to hcp Y (ferromagnetic in r²SCAN, unlike the real metal; the moments lower that metal by about 40 meV per Y atom), ferromagnetic fcc Ni and fcc Rh.", "Our list of phases has no other structure of this formula, so none was compared."], "values": {"formation_energy_eV_per_atom": -0.49, "energy_above_hull_meV_per_atom": 9, "cohesive_energy_eV_per_atom": 4.97, "band_gap_eV": 0.0, "states_at_fermi_level_per_eV_per_atom": 0.7, "unenhanced_sommerfeld_coefficient_mJ_per_K2_per_mol_of_atoms": 1.65, "density_g_per_cm3": 6.45, "volume_Å3_per_atom": 20.41, "magnetic_order": "none", "dimensions_of_bonding": 3, "is_polar": true, "nearest_neighbours_Å": {"Ni–Ni": 2.45, "Ni–Rh": 2.61, "Y–Ni": 2.87, "Y–Rh": 2.87}, "neighbours": {"Y1": "4 Rh at 2.87 Å, 3 Ni (2 at 2.99 and 1 at 3.08 Å) and 6 Y (2 at 3.58 and 4 at 3.62 Å)", "Y2": "5 Ni (4 at 2.87 and 1 at 3.07 Å), 2 Rh at 2.99 Å and 6 Y (2 at 3.58 and 4 at 3.62 Å)", "Y3": "7 Ni (2 at 2.88, 4 at 2.90 and 1 at 2.94 Å) and 6 Y (2 at 3.57 and 4 at 3.62 Å)", "Y4": "6 Ni (2 at 2.88 and 4 at 2.90 Å), 1 Rh at 2.95 Å and 6 Y (2 at 3.57 and 4 at 3.62 Å)", "Ni1 and Ni2": "2 Ni at 2.45 Å (112° apart) and 7 Y at 2.88 to 3.08 Å", "Ni3": "2 Rh at 2.61 Å and 7 Y (4 at 2.87, 1 at 2.94 and 2 at 2.99 Å)", "Rh": "2 Ni at 2.61 Å (102° apart) and 7 Y (4 at 2.87, 1 at 2.95 and 2 at 2.99 Å)"}, "shortest_distances_of_other_pairs_Å": {"Rh–Rh": 3.84}, "lowest_mixture_of_other_formulas": [{"formula": "YNi", "space_group": "Pnma", "share_of_atoms": 0.75, "formation_energy_eV_per_atom": -0.374, "structure_is_from": "the Materials Project"}, {"formula": "YRh", "space_group": "Pm-3m", "share_of_atoms": 0.25, "formation_energy_eV_per_atom": -0.874, "structure_is_from": "the Materials Project"}], "energy_above_that_mixture_meV_per_atom": 9}, "structure": {"cell": {"a": 3.84, "b": 4.063, "c": 10.466}, "sites": [["Y", "1a", 0, 0, 0], ["Y", "1b", 0, 0.5, 0.2815], ["Y", "1c", 0.5, 0, 0.5007], ["Y", "1d", 0.5, 0.5, 0.7809], ["Ni", "1a", 0, 0, 0.7058], ["Ni", "1b", 0, 0.5, 0.5753], ["Ni", "1c", 0.5, 0, 0.2196], ["Rh", "1d", 0.5, 0.5, 0.063]], "relaxed_in": "r²SCAN", "before_relaxation": {"source": "a calculated one from the Alexandria database", "space_group": "Pmm2", "cell": {"a": 3.782, "b": 4.19, "c": 10.438}, "sites": [["Y", "1a", 0, 0, 0], ["Y", "1b", 0, 0.5, 0.2823], ["Y", "1c", 0.5, 0, 0.5022], ["Y", "1d", 0.5, 0.5, 0.7807], ["Ni", "1a", 0, 0, 0.7093], ["Ni", "1b", 0, 0.5, 0.5724], ["Ni", "1c", 0.5, 0, 0.2216], ["Rh", "1d", 0.5, 0.5, 0.062]]}}, "notes_on_the_results": {"notes": ["The relaxed crystal is itself among the listed phases, one from Alexandria.", "No lower state came from starting with parallel or opposed spins."]}, "run_times": {"relaxation_and_ground_state": ["The learned potential PET-OMat, first guess at the structure, which DFT may not use (8 atoms): 8 s on 4 vCPUs (Intel Xeon).", "r²SCAN single point, 11 runs (8 atoms): from 10 s (196 k-points, light settings) to 33 s (528 k-points) on 4 vCPUs, summing to 4.8 min.", "r²SCAN relaxation, 2 runs (8 atoms): 20 s (240 k-points, 6 steps) and 26 s (528 k-points, 5 steps) on 16 vCPUs (AMD EPYC).", "r²SCAN single point with band energies (8 atoms, 288 k-points, bands at 249 k-points): 17 s on 16 vCPUs (AMD EPYC).", "Together these used 36 vCPU-minutes."]}}